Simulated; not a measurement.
{"formula": "MgIn2N2", "space_group": "R-3m", "property": "dielectric response", "method": {"name": "r²SCAN perturbation theory, at 0 K", "program": "dft", "known_error": "In our tests against measurements, in r²SCAN, electronic permittivities of main-group and closed-shell compounds were typically 4% too high (65 crystals), and static ones from 20 to 40 were 16% off (20, mostly measured at room temperature)."}, "notes": ["In our tests on crystals that have gaps under 1.5 eV and no Pb or Bi, the electronic permittivity was up to 40% off.", "The indices and the reflectance, at normal incidence, hold well below the gap and above the vibrations, and the polarisability is by Clausius and Mossotti's relation. A single permittivity is a mean over directions, and the single index and the reflectance follow from the mean electronic permittivity. The principal indices are listed lowest first, and the birefringence is their spread.", "Tensors have x along a and y in the plane of a and b, and a Born tensor is that of the atom at its site's listed position, with a row for each direction of the field.", "The listed frequencies are harmonic, at Γ and transverse, with each degenerate set given once. Stability away from Γ wasn't calculated."], "caution": "Some of these results are doubtful; see the notes after them.", "values": {"static_permittivity": 20.3, "electronic_permittivity": 9.01, "ionic_permittivity": 11.3, "refractive_index": 3.0, "principal_refractive_indices": [2.883, 2.883, 3.227], "birefringence": 0.344, "reflectance_below_the_gap": 0.25, "electronic_polarisability_Å3_per_formula_unit": 12.6, "static_permittivity_tensor": [[19.3, 0, 0], [0, 19.3, 0], [0, 0, 22.4]], "electronic_permittivity_tensor": [[8.31, 0, 0], [0, 8.31, 0], [0, 0, 10.4]], "born_charges_e": [{"site": "Mg", "mean": 2.68, "tensor": [[2.22, 0, 0], [0, 2.22, 0], [0, 0, 3.59]]}, {"site": "In", "mean": 2.1, "tensor": [[2.33, 0, 0], [0, 2.33, 0], [0, 0, 1.62]]}, {"site": "N", "mean": -3.44, "tensor": [[-3.45, 0, 0], [0, -3.45, 0], [0, 0, -3.42]]}], "infrared_active_frequencies_cm-1": [175, 351, 374, 377], "permittivity_that_each_adds": [1.16, 3.2, 6.18, 0.78], "other_optical_frequencies_cm-1": [78, 191, 390, 539], "highest_polar_longitudinal_frequency_cm-1": 547}, "structure": {"cell": {"a": 3.305, "c": 23.084}, "sites": [["Mg", "3a", 0, 0, 0], ["In", "6c", 0, 0, 0.4391], ["N", "6c", 0, 0, 0.2769]], "relaxed_in": "r²SCAN", "starting_structure": "a calculated one from the Alexandria database"}, "ground_state": {"method": "r²SCAN", "program": "dft", "energy_above_hull_meV_per_atom": 12, "magnetic_order": "none"}, "notes_on_the_results": {"notes": ["The k-mesh may be coarse for the vibrations. It wasn't refined further, since a small error in their forces would change the static permittivity by under 4%.", "The least direct gap is only 0.64 eV in r²SCAN, whose gaps are usually too narrow, so the electronic permittivity and the figures that grow with it may be too large. In our tests r²SCAN's ε∞ was 7% above measurement in GaAs, but 29% in Cu₂O, whose band edge has d states.", "Of the 11.3 that the ions add to the mean permittivity, 6.18 comes from the vibration at 374 cm⁻¹ (kinetic energy 90% N), 3.20 from that at 351 cm⁻¹ (66% Mg and 33% N) and 1.16 from that at 175 cm⁻¹ (90% Mg and 10% In). The polar vibrations' mean frequency, weighted by what each adds and taken over inverse squares, is 315 cm⁻¹.", "The lowest optical vibration's kinetic energy is 94% In, and the highest one's 93% N.", "The structure's symmetry forbids piezoelectricity.", "The remaining notes are on the crystal's structure and ground state.", "At its size, the gap in r²SCAN is typically 20 to 40% too narrow, by our tests, and can be under half the real one."]}, "run_times": {"this_property": ["r²SCAN DFPT Γ-point phonons, permittivity and Born charges with their ground state (5 atoms, 675 k-points, further k-points of its own for the field's response): 28 s on 16 vCPUs (AMD EPYC)."]}}